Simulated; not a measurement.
{"formula": "Mn3BrCl7", "space_group": "P3m1", "property": "relaxed structure and formation energy", "method": {"name": "r²SCAN+U+rVV10 (U = 1.7 eV on Mn)", "program": "dft", "known_error": "On oxides and halides with a U in our tests, it missed measured formation enthalpies by 0.03 eV per atom and volumes by 2% on average. Its competing phases and elements may have used any of our builds. Put on one zero, their energies agreed within 0.13 meV per atom in nine of ten, but about one magnetic run in fifty ended in another state."}, "notes": ["A learned potential took the relaxation's first steps, and DFT finished it. No distortion of lower symmetry was looked for, except any that an order of spins or orbitals brings, so the crystal may be unstable against one.", "The hull is built from a list of measured and predicted phases of these elements, in the same method. Most of those were relaxed by a learned potential and then loosely by DFT, which in a few left the potential's cell as it was.", "The energies of the metals with a U, and of O₂, F₂ and Cl₂, each have a shift that is fitted to measured formation enthalpies.", "The states at the Fermi level are averaged over about 0.1 eV.", "A label such as Cl1 counts that element's sites, in the structure's order.", "The formation energy is relative to Mn's fitted energy, solid Br₂ and Cl₂'s fitted energy.", "Our list of phases has no other structure of this formula, so none was compared.", "r²SCAN+U+rVV10 can choose the wrong magnetic order, or give one to a crystal that really has none."], "caution": "Some of these results are doubtful; see the notes after them.", "structure": {"cell": {"a": 7.165, "c": 5.991}, "sites": [["Mn", "3d", 0.1678, 0.8322, 0], ["Br", "1a", 0, 0, 0.284], ["Cl", "1b", "1/3", "2/3", 0.7454], ["Cl", "3d", 0.4911, 0.5089, 0.2173], ["Cl", "3d", 0.8412, 0.1588, 0.7875]], "relaxed_in": "r²SCAN+U+rVV10 (U = 1.7 eV on Mn)", "before_relaxation": {"source": "a calculated one from the Alexandria database", "space_group": "P3m1", "cell": {"a": 7.261, "c": 6.653}, "sites": [["Mn", "3d", 0.1677, 0.8323, 0], ["Br", "1a", 0, 0, 0.2615], ["Cl", "1b", "1/3", "2/3", 0.7678], ["Cl", "3d", 0.4876, 0.5124, 0.1895], ["Cl", "3d", 0.8459, 0.1541, 0.8132]]}}, "values": {"formation_energy_eV_per_atom": -1.272, "energy_above_hull_meV_per_atom": 80, "band_gap_eV": 0.0, "states_at_fermi_level_per_eV_per_atom": 0.66, "unenhanced_sommerfeld_coefficient_mJ_per_K2_per_mol_of_atoms": 1.56, "density_g_per_cm3": 3.07, "volume_Å3_per_atom": 24.21, "magnetic_order": "ferromagnetic", "kind_of_order_is_decided_in_this_method": false, "net_moment_μB_per_formula_unit": 13.0, "dimensions_of_bonding": 2, "is_polar": true, "nearest_neighbours_Å": {"Mn–Cl": 2.39, "Mn–Br": 2.69}, "neighbours": {"Mn": "5 Cl (2 at 2.39, 2 at 2.40 and 1 at 2.56 Å) and 1 Br at 2.69 Å [MnCl₅Br octahedron]", "Br": "3 Mn at 2.69 Å", "Cl1": "3 Mn at 2.56 Å", "Cl2": "2 Mn at 2.39 Å (96° apart)", "Cl3": "2 Mn at 2.40 Å (98° apart)"}, "shortest_distances_of_other_pairs_Å": {"Mn–Mn": 3.56}, "lowest_mixture_of_other_formulas": [{"formula": "MnCl2", "space_group": "R-3m", "share_of_atoms": 0.818, "formation_energy_eV_per_atom": -1.635, "structure_is_from": "the Materials Project"}, {"formula": "BrCl", "space_group": "Cmcm", "share_of_atoms": 0.182, "formation_energy_eV_per_atom": -0.076, "structure_is_from": "the Materials Project"}], "energy_above_that_mixture_meV_per_atom": 80}, "notes_on_the_results": {"notes": ["Through its 1 Br and 5 Cl, Mn shares edges with 4 Mn.", "The strongest bonds, judged by their lengths, form layers, and the shortest contact between those is Br–Cl at 3.60 Å.", "The magnetic order is undecided, since the lowest states are too close to rank with confidence.", "Occupations of the d shells' natural orbitals, out of 1 for each spin, with U = 1.7 eV on Mn: Mn, majority 1.00 × 2, 0.99 × 2, 0.78 and minority 0.17, 0.14, 0.05, 0.03 × 2.", "The electrons with a U may settle in several states, and this is the lowest that a search found in this cell.", "The crystal comes out as a metal with its U, which suits insulators: a U favours moments, and an order of charges or orbitals that would open a gap can be missed."]}, "run_times": {"relaxation_and_ground_state": ["The learned potential PET-OMat, first guess at the structure, which DFT may not use (11 atoms): 9 s on 4 vCPUs (AMD EPYC).", "r²SCAN+U+rVV10 single point, 8 runs (11 atoms, spin-polarised): from 15 s (36 k-points, light settings) to 50 s (48 k-points) on 4 vCPUs (Intel Xeon), summing to 3.9 min.", "r²SCAN+U+rVV10 single point, 12 runs (spin-polarised, light settings): from 8 s (22 atoms, 36 k-points) to 31 s (22 atoms, 40 k-points) on 16 vCPUs (Intel Xeon), summing to 3.8 min.", "r²SCAN+U+rVV10 search for the lowest filling of the orbitals, 2 runs (11 atoms, spin-polarised, light settings): 22 s (9 k-points) and 49 s (12 k-points) on 4 vCPUs (Intel Xeon).", "r²SCAN+U+rVV10 relaxation, 5 runs (spin-polarised): from 17 s (11 atoms, 432 k-points, 2 steps) to 82 s (22 atoms, 240 k-points, 5 steps) on 16 vCPUs, summing to 3.1 min.", "r²SCAN+U+rVV10 single point with band energies, 2 runs (11 atoms, 480 k-points, spin-polarised): 36 s (bands at 114 k-points) and 64 s (bands at 43 k-points) on 16 vCPUs (Intel Xeon).", "Together these used 2.6 vCPU-hours."]}}